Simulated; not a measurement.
{"formula": "LaHf2Fe9", "space_group": "R-3m", "property": "plasma frequency and Fermi velocity", "method": {"name": "r²SCAN", "program": "The DFT code and BoltzTraP2 26.3.1", "known_error": "In our tests on 28 metals, its plasma frequencies missed the measured ones by 13% in the median and were mostly too high, most of all in the magnets Fe and FeSn, at 1.7 and 2.6 times the measured."}, "notes": ["BoltzTraP2 interpolated the bands from 826 irreducible k-points. The sums over the Fermi surface are at 300 K, without spin–orbit coupling. The plasma frequency is Drude's, unscreened. All electrons are taken to have one mean free path λ, which isn't calculated. Correlations that make electrons heavier are left out.", "These are the figures of the magnetic order that is given, and can change much with that order.", "The remaining notes are on the crystal's structure and ground state.", "r²SCAN puts the magnetic metals Cr, Fe and Co too low in energy beside many of their compounds, so one that has been made can seem unstable, most of all where that element is among its competing phases.", "r²SCAN can give a metal moments that are too large, or that the real one lacks, and can choose the wrong order."], "structure": {"cell": {"a": 5.048, "c": 24.253}, "sites": [["La", "3a", 0, 0, 0], ["Hf", "6c", 0, 0, 0.1435], ["Fe", "3b", 0, 0, 0.5], ["Fe", "6c", 0, 0, 0.333], ["Fe", "18h", 0.1656, 0.8344, 0.2471]], "relaxed_in": "r²SCAN", "starting_structure": "a guess, made by putting other elements into a known structure and scaling its cell"}, "values": {"plasma_frequency_eV": 2.85, "rms_fermi_velocity_1e5_m_per_s": 2.98, "resistivity_times_mean_free_path_1e-16_ohm_m2": 21.0, "lowest_plasma_frequency_eV": 2.73, "highest_plasma_frequency_eV": 2.91, "resistivity_times_mean_free_path_along_best_axis_1e-16_ohm_m2": 19.0, "resistivity_times_mean_free_path_along_worst_axis_1e-16_ohm_m2": 26.7, "spin_polarisation_of_current_percent": 21}, "ground_state": {"method": "r²SCAN", "program": "dft", "energy_above_hull_meV_per_atom": 66, "magnetic_order": "ferrimagnetic"}, "notes_on_the_results": {"notes": ["The plasma frequency is 2.91 eV in the ab plane and 2.73 along c, with a root mean square of 2.85.", "The resistivity times λ is 19.0 × 10⁻¹⁶ Ω m² in the ab plane and 26.7 along c, with a harmonic mean of 21.0.", "The mean plasma frequency is 2.21 eV for the majority spin and 1.79 eV for the minority spin, which add in squares. In these sums the two spins have 0.14 and 0.38 states per eV and atom, with root-mean-square velocities of 4.46 and 2.20 × 10⁵ m/s. With one relaxation time, the current's spin polarisation is 21%, in favour of the majority spin."]}, "run_times": {"this_property": ["r²SCAN single point with band energies, 10 runs (12 atoms, 500 k-points, spin-polarised): from 17 s (bands at 198 k-points) to 70 s (bands at 320 k-points) on 16 vCPUs, summing to 5.6 min.", "BoltzTraP2, band interpolation and Boltzmann transport, 4 runs (12 atoms, 15 bands): from 5 s (58 irreducible k-points) to 10 s (826 irreducible k-points) on 4 vCPUs (AMD EPYC), summing to 27 s.", "Together these used 91 vCPU-minutes."]}}